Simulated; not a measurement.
{"formula": "Ba6Ru3O14", "space_group": "P3", "property": "band gap", "method": {"name": "HSE06, without phonons or spin–orbit coupling", "program": "dft", "known_error": "In our one test on a magnet of a 4d or 5d metal HSE06's gap was about 2 eV wider than the measured one, and in 44 magnetic insulators of 3d metals it missed by 0.7 eV on average."}, "notes": ["The least direct gap is taken within one spin.", "The remaining notes are on the crystal's structure and ground state.", "Without a U, r²SCAN can turn an insulating oxide or halide with moments into a metal.", "r²SCAN can give a metal moments that are too large, or that the real one lacks, and can choose the wrong order."], "caution": "Some of these results are doubtful; see the notes after them.", "values": {"band_gap_eV": 0.35, "gap_type": "indirect", "valence_top_at": "M", "conduction_bottom_at": "L", "least_direct_gap_eV": 0.43, "least_direct_gap_at": "L"}, "structure": {"cell": {"a": 9.549, "c": 5.228}, "sites": [["Ba", "3d", 0.0096, 0.4399, 0], ["Ba", "3d", 0.3122, 0.2261, 0.465], ["Ru", "1a", 0, 0, 0.0238], ["Ru", "1b", "1/3", "2/3", 0.5598], ["Ru", "1c", "2/3", "1/3", 0.7047], ["O", "1a", 0, 0, 0.6836], ["O", "1b", "1/3", "2/3", 0.2195], ["O", "3d", 0.0549, 0.1949, 0.1644], ["O", "3d", 0.1997, 0.7297, 0.6879], ["O", "3d", 0.4681, 0.2713, 0.9133], ["O", "3d", 0.5276, 0.1348, 0.5017]], "relaxed_in": "r²SCAN", "starting_structure": "a calculated one from the Alexandria database"}, "ground_state": {"method": "r²SCAN", "program": "dft", "energy_above_hull_meV_per_atom": 99, "band_gap_eV": 0.0, "magnetic_order": "ferrimagnetic", "kind_of_order_is_decided_in_this_method": false}, "notes_on_the_results": {"notes": ["Both edges belong to the spin of the negative moments.", "HSE06 can hold up moments and open a false gap in a compound of a 4d or 5d metal that is really a metal, as many ruthenates and molybdates are.", "The remaining notes are on the crystal's structure and ground state.", "A distortion to a lower symmetry strains the crystal by up to 0.6% and shifts atoms by up to 0.08 Å, which is averaged out in the structure that is given.", "The ground state's Fermi level lies about 0.1 eV above a gap of about 0.5 eV, with 1 electron between them for every 23 atoms, and about 0.5 eV below a gap of about 0.3 eV, with 3 holes between them for every 23 atoms.", "The ground state leaves out spin–orbit coupling, which is strong on Ru, and can change or remove the moments, and with them the order and any gap."]}, "run_times": {"this_property": ["HSE06 single point with band energies, 2 runs (23 atoms, 45 k-points, spin-polarised): 1.7 min (bands at 8 k-points) and 2.0 min (bands at 5 k-points) on 32 vCPUs (AMD EPYC).", "PBEsol+U single point, 2 runs (23 atoms, 8 k-points, spin-polarised): 13 to 20 s each on 4 vCPUs (AMD EPYC).", "PBEsol+U search for the lowest filling of the orbitals (23 atoms, 8 k-points, spin-polarised, light settings): 64 s on 4 vCPUs (AMD EPYC).", "PBEsol+U single point, 5 runs (23 atoms, 8 k-points, spin-polarised): 19 to 23 s each on 4 vCPUs (AMD EPYC), summing to 1.8 min.", "HSE06 single point with band energies (23 atoms, 45 k-points, bands at 5 k-points, spin-polarised): 10 min on 32 vCPUs (AMD EPYC).", "Together these used 7.7 vCPU-hours."]}}